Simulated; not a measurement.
{"formula": "Ba3Ta2Se9", "space_group": "P2_1/c", "property": "a calculation that gave no result", "of": "relaxed structure and ground state", "method": {"name": "SCAN", "program": "VASP 6.6.1", "in_general": "The crystal is relaxed with density functional theory in VASP, a plane-wave PAW code, using SCAN, a meta-GGA functional, with spin. DFT starts from a learned potential's guess (PET-MAD or PET-OMat) where that lies near the starting structure, and from the starting structure too where the guess goes far. A few collinear magnetic orders are tried wherever a moment survives, and the relaxation keeps the starting symmetry unless such an order lowers it. All this is at 0 K, for perfectly ordered crystals, without zero-point energy, spin–orbit coupling, a Hubbard U or long-range dispersion forces. VASP gives the energies, forces and stresses, and our own optimiser moves the atoms and the cell, with the stress corrected for the finite cutoff."}, "notes": ["Its times may leave out other runs that it had begun."], "structure": {"relaxed_in": null, "starting_structure": "a measured one from the Crystallography Open Database", "before_relaxation": {"space_group": "P2_1/c", "cell": {"a": 7.358, "b": 12.374, "c": 17.593, "beta": 97.36}, "sites": [["Ba", "4e", 0.2377, 0.0887, 0.084], ["Ba", "4e", 0.2449, 0.0703, 0.4203], ["Ba", "4e", 0.246, 0.7416, 0.7472], ["Ta", "4e", 0.2196, 0.0565, 0.8505], ["Ta", "4e", 0.2747, 0.0656, 0.6539], ["Se", "4e", 0.0017, 0.025, 0.2511], ["Se", "4e", 0.0022, 0.6521, 0.582], ["Se", "4e", 0.0106, 0.1902, 0.6153], ["Se", "4e", 0.2022, 0.5868, 0.0711], ["Se", "4e", 0.256, 0.2295, 0.7588], ["Se", "4e", 0.3127, 0.5838, 0.4398], ["Se", "4e", 0.4675, 0.2045, 0.8821], ["Se", "4e", 0.4916, 0.5177, 0.2596], ["Se", "4e", 0.4952, 0.1578, 0.585]]}}, "notes_on_the_results": {"notes": ["The electrons did not reach self-consistency."]}, "run_times": {"this_calculation": ["The learned potential PET-MAD, first guess at the structure, which DFT may not use (56 atoms): 14 s on 4 vCPUs (AMD EPYC).", "VASP, SCAN single point, with its SCF unconverged, 4 runs (56 atoms, 4 k-points, spin-polarised, light settings): 45 to 57 min each on 16 vCPUs, summing to 3.4 h.", "VASP, check of an input that wasn't run, unfinished, 2 runs: 2 s each on 16 vCPUs.", "Together these used 54 vCPU-hours."]}}